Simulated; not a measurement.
{"formula": "BiCu3S3", "space_group": "P2_12_12_1", "property": "relaxed structure and ground state", "method": {"name": "r²SCAN", "program": "VASP 6.6.1", "in_general": "The crystal is relaxed with density functional theory in VASP, a plane-wave PAW code, using r²SCAN, a meta-GGA functional, with spin. DFT starts from a learned potential's guess (PET-MAD or PET-OMat) where that lies near the starting structure, and from the starting structure too where the guess goes far. A few collinear magnetic orders are tried wherever a moment survives, and the relaxation keeps the starting symmetry unless such an order lowers it. All this is at 0 K, for perfectly ordered crystals, without zero-point energy, spin–orbit coupling, a Hubbard U or long-range dispersion forces. VASP gives the energies, forces and stresses, and our own optimiser moves the atoms and the cell, with the stress corrected for the finite cutoff.", "caveats": ["Spin–orbit coupling, which is left out, may narrow or close this gap. In our tests on 266 insulators with bismuth, pooled over methods from PBE and r²SCAN to hybrids and G₀W₀, it took 0.45 eV off the gap in the median, and up to 1.7."]}, "structure": {"cell": {"a": 6.813, "b": 7.622, "c": 10.352}, "sites": [["Bi", "4a", 0.1387, 0.188, 0.2607], ["Cu", "4a", 0.0303, 0.552, 0.548], ["Cu", "4a", 0.0853, 0.2114, 0.602], ["Cu", "4a", 0.1519, 0.3467, 0.9071], ["S", "4a", 0.0701, 0.8092, 0.4299], ["S", "4a", 0.0916, 0.8241, 0.067], ["S", "4a", 0.1005, 0.5566, 0.7585]], "relaxed_in": "r²SCAN", "starting_structure": "a measured one from the Crystallography Open Database", "before_relaxation": {"space_group": "P2_12_12_1", "cell": {"a": 6.716, "b": 7.723, "c": 10.395}, "sites": [["Bi", "4a", 0.1286, 0.1972, 0.256], ["Cu", "4a", 0.0263, 0.5573, 0.5356], ["Cu", "4a", 0.0784, 0.1904, 0.6047], ["Cu", "4a", 0.1376, 0.3518, 0.9017], ["S", "4a", 0.0862, 0.8214, 0.4305], ["S", "4a", 0.0922, 0.8177, 0.0633], ["S", "4a", 0.1092, 0.5542, 0.7462]]}}, "values": {"volume_Å3_per_atom": 19.2, "density_g_per_cm3": 6.13, "formation_energy_eV_per_atom": -0.294, "cohesive_energy_eV_per_atom": 3.54, "band_gap_eV": 0.86, "least_direct_gap_eV": 0.86, "magnetic_order": "none"}, "measured": ["Measured at an unlisted temperature: a = 6.716 Å, b = 7.723 Å and c = 10.395 Å (Kocman and Nuffield, Acta Crystallographica B, 1973; COD 9007578). The relaxed volume is 0.3% smaller. In the measured cell, the relaxed fractional coordinates put every atom within 0.18 Å of its measured place."], "notes_on_the_results": {"notes": ["Relaxed BiCu₃S₃: space group P2_12_12_1, 28 atoms in the primitive cell, 19.20 Å³ per atom, 6.13 g/cm³", "Neighbours: Bi has 5 S (3 at 2.59 to 2.64 and 2 at 3.41 to 3.44 Å) [BiS₃ trigonal pyramid; 2 more S at 3.66 to 3.67 Å]. Cu1 has 3 S (1 at 2.23, 1 at 2.26 and 1 at 2.33 Å) and 3 Cu (1 at 2.61, 1 at 2.68 and 1 at 2.72 Å). Cu2 has 4 S (2 at 2.25, 1 at 2.29 and 1 at 3.09 Å) and 1 Cu at 2.68 Å [CuS₄, with angles of 96 to 126°; 1 more S at 3.55 Å]. Cu3 has 3 S (2 at 2.25 and 1 at 2.28 Å) and 2 Cu at 2.61 and 2.72 Å [CuS₃, flat, with angles of 114, 119 and 125°]. S1 has 3 Cu (1 at 2.25, 1 at 2.28 and 1 at 2.33 Å) and 2 Bi at 2.60 and 3.41 Å. S2 has 3 Cu (1 at 2.25, 1 at 2.26 and 1 at 2.29 Å) and 1 Bi at 2.59 Å. S3 has 4 Cu (1 at 2.23, 2 at 2.25 and 1 at 3.09 Å) and 1 Bi at 2.64 Å. The shortest Bi–Cu distance is 3.44 Å.", "DFT ends in this structure both from the starting structure and from a learned potential's guess.", "Formation energy: −0.294 eV per atom, from rhombohedral Bi (space group R-3m), fcc Cu (space group Fm-3m) and orthorhombic S₈ (space group Fddd).", "Magnetism: no moments survive from a start with parallel spins.", "Band gap (r²SCAN): 0.86 eV, direct, at Γ. Spin–orbit coupling, which is left out, may narrow or close this gap. In our tests on 266 insulators with bismuth, pooled over methods from PBE and r²SCAN to hybrids and G₀W₀, it took 0.45 eV off the gap in the median, and up to 1.7."]}, "run_times": {"this_calculation": ["The learned potential PET-MAD, first guess at the structure, which DFT may not use (28 atoms): 15 s on 4 vCPUs (Intel Xeon).", "VASP, r²SCAN single point, 2 runs (28 atoms, 12 k-points, spin-polarised, light settings): 12 min each on 4 vCPUs (Intel Xeon).", "VASP, r²SCAN single point, 3 runs (28 atoms): from 6.5 min (36 k-points) to 11 min (64 k-points) on 16 vCPUs, summing to 28 min.", "The learned potential PET-OMat, finite-difference Hessian to precondition DFT's relaxation, 3 runs (28 atoms): 12 to 18 s each on 4 vCPUs (AMD EPYC), summing to 46 s.", "VASP, r²SCAN relaxation, 3 runs (28 atoms): from 8.6 min (12 k-points, 3 steps) to 22 min (24 k-points, 5 steps) on 16 vCPUs, summing to 46 min.", "VASP, r²SCAN single point with band energies (28 atoms, 36 k-points, bands at 101 k-points): 33 min on 16 vCPUs (AMD EPYC).", "Together these used 30 vCPU-hours."]}}